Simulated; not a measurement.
{"formula": "Ta4W3Ru", "space_group": "Pmmm", "property": "electric field gradients and quadrupole couplings", "method": {"name": "r²SCAN", "program": "dft", "known_error": "In our tests on 74 crystals, 83 quadrupole couplings of various elements lay typically 10% from the measured ones, and within 25% four times in five, though small ones can be far off."}, "notes": ["The gradients are for atoms at rest. Vzz is the tensor's principal value of largest size. A coupling is the size of eQVzz/h, for the isotope's tabulated quadrupole moment Q (Stone, IAEA, INDC(NDS)-0833, 2021). A site's number counts its element's sites in the structure's order.", "Spin–orbit coupling is left out, which can move the gradients at and beside Ta and W. In our tests it moved some heavy elements' by next to nothing, and Bi's in Bi₂Se₃ by over half.", "We haven't compared a gradient at W1 and W2 with measurement, so the known error doesn't cover it."], "caution": "Some of these results are doubtful; see the notes after them.", "structure": {"cell": {"a": 3.202, "b": 4.547, "c": 9.074}, "sites": [["Ta", "1a", 0, 0, 0], ["Ta", "1c", 0, 0, 0.5], ["Ta", "2r", 0, 0.5, 0.2523], ["W", "1f", 0.5, 0.5, 0], ["W", "2s", 0.5, 0, 0.2528], ["Ru", "1h", 0.5, 0.5, 0.5]], "relaxed_in": "r²SCAN", "starting_structure": "a calculated one from the Alexandria database"}, "values": {"sites": {"Ta1": {"Vzz_1e21_V_per_m2": -1.78, "asymmetry": 0.35, "isotope": "181Ta", "quadrupole_coupling_size_MHz": 136, "highest_NQR_line_MHz": 28.9}, "Ta2": {"Vzz_1e21_V_per_m2": 7.75, "asymmetry": 0.86, "isotope": "181Ta", "quadrupole_coupling_size_MHz": 594, "highest_NQR_line_MHz": 117}, "Ta3": {"Vzz_1e21_V_per_m2": 2.16, "asymmetry": 0.94, "isotope": "181Ta", "quadrupole_coupling_size_MHz": 165, "highest_NQR_line_MHz": 32.1}, "W1": {"Vzz_1e21_V_per_m2": 2.63, "asymmetry": 0.99}, "W2": {"Vzz_1e21_V_per_m2": -8.66, "asymmetry": 0.18}, "Ru": {"Vzz_1e21_V_per_m2": 7.69, "asymmetry": 0.17, "Vzz_axis": "along a", "isotope": "101Ru", "quadrupole_coupling_size_MHz": 85.6, "highest_NQR_line_MHz": 25.5}}}, "ground_state": {"method": "r²SCAN", "program": "dft", "energy_above_hull_meV_per_atom": 4, "magnetic_order": "none"}, "notes_on_the_results": {"notes": ["By Löwdin's projections, Ru's d orbitals hold 7.29 electrons, and dxy + dx²−y² − (dxz + dyz)/2 − dz² is +0.02, with z along the axis of Vzz. These counts move charge from anions to cations, so they compare only between sites with like neighbours, and to about 0.03 electron. A positive imbalance makes Vzz more positive, but uneven p orbitals, which aren't counted, often outweigh it.", "At Ta1, Ta2, Ta3, W1 and W2, a coarser mesh of k-points may change the gradient by up to a quarter, or by 0.04 × 10²¹ V/m² where it is small.", "Where the asymmetry is near 1, Vzz's sign and axis say little."]}, "run_times": {"this_property": ["r²SCAN single point with electric field gradients, 2 runs (8 atoms): 14 s (1,400 k-points) and 21 s (2,964 k-points) on 16 vCPUs (AMD EPYC).", "r²SCAN single point (8 atoms, 640 k-points): 35 s on 4 vCPUs (AMD EPYC).", "Together these used 12 vCPU-minutes."]}}